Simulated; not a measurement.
{"formula": "Cs4Os2OCl10", "space_group": "Pbca", "property": "electric field gradients and quadrupole couplings", "method": {"name": "r²SCAN+rVV10", "program": "dft", "known_error": "These runs use's own PAW data, which differ from the ground state's."}, "notes": ["The gradients are for atoms at rest. Vzz is the tensor's principal value of largest size. A coupling is the size of eQVzz/h, for the isotope's tabulated quadrupole moment Q (Stone, IAEA, INDC(NDS)-0833, 2021). A site's number counts its element's sites in the structure's order.", "Spin–orbit coupling is left out, which can move the gradients at and beside Os. In our tests it moved some heavy elements' by next to nothing, and Bi's in Bi₂Se₃ by over half.", "We haven't compared a gradient at Os with measurement, so the known error doesn't cover it.", "The remaining notes are on the crystal's structure and ground state.", "With spin–orbit coupling a gap in r²SCAN+rVV10 is usually too narrow, so it needn't be nearer the real one than the gap without."], "caution": "Some of these results are doubtful; see the notes after them.", "values": {"sites": {"Cs1": {"Vzz_1e21_V_per_m2": -6.19, "asymmetry": 0.82, "isotope": "133Cs", "quadrupole_coupling_size_MHz": 0.513, "highest_NQR_line_MHz": 0.102}, "Cs2": {"Vzz_1e21_V_per_m2": 5.49, "asymmetry": 0.21, "isotope": "133Cs", "quadrupole_coupling_size_MHz": 0.456, "highest_NQR_line_MHz": 0.097}, "Os": {"Vzz_1e21_V_per_m2": 10.5, "asymmetry": 0.29, "Vzz_axis": "towards a neighbouring O", "isotope": "189Os", "quadrupole_coupling_size_MHz": 218, "highest_NQR_line_MHz": 111}, "O": {"Vzz_1e21_V_per_m2": -0.23, "asymmetry": 0.95, "isotope": "17O", "quadrupole_coupling_size_MHz": 0.144, "highest_NQR_line_MHz": 0.038}, "Cl1": {"Vzz_1e21_V_per_m2": 18.8, "asymmetry": 0.04, "isotope": "35Cl", "quadrupole_coupling_size_MHz": 37.2, "highest_NQR_line_MHz": 18.6}, "Cl2": {"Vzz_1e21_V_per_m2": 18.6, "asymmetry": 0.06, "isotope": "35Cl", "quadrupole_coupling_size_MHz": 36.8, "highest_NQR_line_MHz": 18.4}, "Cl3": {"Vzz_1e21_V_per_m2": 14.8, "asymmetry": 0.08, "isotope": "35Cl", "quadrupole_coupling_size_MHz": 29.2, "highest_NQR_line_MHz": 14.6}, "Cl4": {"Vzz_1e21_V_per_m2": 19.0, "asymmetry": 0.04, "isotope": "35Cl", "quadrupole_coupling_size_MHz": 37.5, "highest_NQR_line_MHz": 18.8}, "Cl5": {"Vzz_1e21_V_per_m2": 19.8, "asymmetry": 0.05, "isotope": "35Cl", "quadrupole_coupling_size_MHz": 39.1, "highest_NQR_line_MHz": 19.6}}}, "structure": {"cell": {"a": 11.476, "b": 13.831, "c": 12.511}, "sites": [["Cs", "8c", 0.0203, 0.1455, 0.2755], ["Cs", "8c", 0.2129, 0.637, 0.8972], ["Os", "8c", 0.0913, 0.5926, 0.5565], ["O", "4a", 0, 0, 0], ["Cl", "8c", 0.0177, 0.0967, 0.7812], ["Cl", "8c", 0.028, 0.2193, 0.0121], ["Cl", "8c", 0.2088, 0.7156, 0.6308], ["Cl", "8c", 0.2101, 0.6041, 0.4012], ["Cl", "8c", 0.2252, 0.0179, 0.1342]], "relaxed_in": "r²SCAN+rVV10", "starting_structure": "a calculated one from the Materials Project"}, "ground_state": {"method": "r²SCAN+rVV10", "program": "dft", "energy_above_hull_meV_per_atom": 12, "magnetic_order": "none"}, "notes_on_the_results": {"notes": ["By Löwdin's projections in the DFT code, Os's d orbitals hold 6.38 electrons, and dxy + dx²−y² − (dxz + dyz)/2 − dz² is +0.66, with z along the axis of Vzz. These counts move charge from anions to cations, so they compare only between sites with like neighbours, and to about 0.03 electron. A positive imbalance makes Vzz more positive, but uneven p orbitals, which aren't counted, often outweigh it.", "Where the asymmetry is near 1, Vzz's sign and axis say little.", "The remaining notes are on the crystal's structure and ground state.", "The ground state's band edges weren't searched for again with spin–orbit coupling, so its gap with that may be too wide.", "At its size, the gap in r²SCAN+rVV10 is typically 20 to 40% too narrow, by our tests, and can be under half the real one."]}, "run_times": {"this_property": ["r²SCAN+rVV10 single point with electric field gradients (68 atoms, 24 k-points): 1.8 min on 4 vCPUs (Intel Xeon).", "r²SCAN+rVV10 single point (68 atoms, 24 k-points): 3.7 min on 16 vCPUs (Intel Xeon).", "Together these used 66 vCPU-minutes."]}}